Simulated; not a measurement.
{"formula": "NaBiMnCl6", "space_group": "P-31c", "property": "band gap", "method": {"name": "HSE06, without phonons or spin–orbit coupling, but for the values that name the coupling", "program": "dft", "known_error": "In our tests on 44 magnetic insulators of 3d metals, HSE06 missed the measured gap, mostly an edge of absorption, by 0.7 eV on average, and was usually too wide."}, "notes": ["Excitations within a partly filled d shell can absorb light far below this gap.", "That is with the moments along c, and is only an estimate, since a magnet's band edges may be other states in the two methods.", "The remaining notes are on the crystal's structure and ground state.", "r²SCAN+U+rVV10 can choose the wrong magnetic order, or give one to a crystal that really has none."], "caution": "The crystal's structure or ground state is in some doubt; see the notes after the results.", "values": {"band_gap_eV": 4.69, "gap_type": "indirect, but nearly direct", "valence_top_at": "M", "conduction_bottom_at": "Γ", "least_direct_gap_eV": 4.7, "least_direct_gap_at": "Γ", "band_gap_with_spin_orbit_eV": 3.79, "sizes_of_the_largest_moments_within_atomic_spheres_μB": {"Mn": 4.5}}, "structure": {"cell": {"a": 6.705, "c": 12.001}, "sites": [["Na", "2b", 0, 0, 0], ["Bi", "2c", "1/3", "2/3", 0.25], ["Mn", "2d", "2/3", "1/3", 0.25], ["Cl", "12i", 0.0203, 0.3602, 0.6277]], "relaxed_in": "r²SCAN+U+rVV10 (U = 1.7 eV on Mn)", "starting_structure": "a calculated one from the Alexandria database"}, "ground_state": {"method": "r²SCAN+U+rVV10", "program": "dft", "energy_above_hull_meV_per_atom": 0, "band_gap_eV": 3.98, "band_gap_with_spin_orbit_eV": 3.07, "magnetic_order": "antiferromagnetic", "kind_of_order_is_decided_in_this_method": false}, "notes_on_the_results": {"notes": ["The gap with spin–orbit coupling is HSE06's, less the 0.90 eV that the coupling takes from the gap in r²SCAN+U+rVV10 on this structure.", "The remaining notes are on the crystal's structure and ground state.", "The magnetic order is undecided, since the lowest states are too close to rank with confidence.", "The gap depends on the order: in r²SCAN+U+rVV10 and on the same k-points, another state, with a net moment of 5.0 μB per formula unit, has a gap that is 0.06 eV narrower."]}, "run_times": {"this_property": ["HSE06 single point with band energies (18 atoms, 18 k-points, bands at 5 k-points, spin-polarised): 2.0 min on 16 vCPUs (Intel Xeon)."]}}